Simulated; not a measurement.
{"formula": "BaCa5Te6", "space_group": "C2/m", "property": "point defect", "of": {"defect": "Ca on Ba's site"}, "method": {"name": "DD-RSH-CAM supercell at one k-point, with the atoms held where r²SCAN+rVV10 left them after a search in PBEsol, and corrected for its size", "program": "VASP 6.6.1, with our DFT code for the band gap and the permittivities, and pydefect 0.10.1 for the correction"}, "notes": ["Charges from +2 to −2 were calculated, in a supercell of 48 atoms whose images lie 12.1 Å apart. There, at one mean-value k-point, away from Γ, VASP relaxed 15 defect structures with PBEsol, and then, with r²SCAN+rVV10, the best at each charge that the defect held. A relaxation stops, often at its first step in the second functional, once it is predicted to gain under 4 meV more in the first or 8 meV in the second, and that gain is counted. One that runs out of steps may have up to 50 meV left. The size correction (after Kumagai and Oba) uses a static permittivity of 11.7 to 12.0 by axis.", "An electron that might trap itself beside it wasn't sought. Only the nearest neighbours are listed, so longer bonds may be left out.", "The remaining notes are on the crystal's structure and ground state.", "The gap in r²SCAN+rVV10 is typically 20 to 30% too narrow, by our tests.", "With spin–orbit coupling a gap in r²SCAN+rVV10 is usually too narrow, so it needn't be nearer the real one than the gap without."], "structure": {"cell": {"a": 7.926, "b": 13.724, "c": 7.918, "beta": 109.57}, "sites": [["Ba", "2a", 0, 0, 0], ["Ca", "2d", 0, 0.5, 0.5], ["Ca", "4g", 0, 0.3323, 0], ["Ca", "4h", 0, 0.1632, 0.5], ["Te", "4i", 0.2622, 0, 0.7416], ["Te", "8j", 0.2391, 0.3257, 0.7414]], "relaxed_in": "r²SCAN+rVV10", "starting_structure": "a calculated one from the Alexandria database"}, "values": {"host_band_gap_eV": 2.68, "stable_charges": [0], "transition_levels": []}, "ground_state": {"method": "r²SCAN+rVV10", "program": "our DFT code", "energy_above_hull_meV_per_atom": 25, "magnetic_order": "none"}, "notes_on_the_results": {"notes": ["VASP then ran DD-RSH-CAM on one of the defect's structures and on the perfect cell, with the atoms held. Those are the states that were stable in r²SCAN or might become so, and the hybrid hasn't tested any other charge. The valence-band top is the perfect cell's highest level, moved by r²SCAN's step from its k-point to the true top, and the gap of 2.7 eV is DD-RSH-CAM's by our DFT code. These values leave out spin–orbit coupling, which narrows the ground state's gap by 0.26 eV. DD-RSH-CAM's share of exact exchange falls from 100% at short range to 17% at long range, which is the inverse of the crystal's electronic permittivity, and is half way between at 0.4 Å.", "The defect is neutral at every Fermi level, with no level found in the gap. No positive state was found to be stable in the gap. No negative state was found to be stable in the gap.", "Counting from the valence-band top, the study from r²SCAN+rVV10's energies, in HSE06's gap of 2.3 eV, has no level in the gap.", "At a charge of 0, it has 6 Te at 3.22 Å, where Ba had 6 Te at 3.37 Å."], "on_the_method": {"known_error": "This sort of defect wasn't checked systematically, but donors' levels deeper than 0.1 eV were 0.4 eV from measured ones on average, and anion vacancies' 0.2 eV."}}, "run_times": {"this_property": ["Our DFT code, r²SCAN DFPT permittivity and Born charges with their ground state (12 atoms, 36 k-points, further k-points of its own for the field's response): 49 s on 16 vCPUs (AMD EPYC).", "Our DFT code, RPA@r²SCAN dielectric matrix at one q-point with its ground state (12 atoms, 1 k-point, 1,693 empty bands, 150 eV screening cutoff): 42 s on 16 vCPUs (Intel Xeon).", "Our DFT code, DD-RSH-CAM single point (12 atoms, 3×3×3 k-mesh): 2.4 min on 16 vCPUs (Intel Xeon).", "Our DFT code, DD-RSH-CAM's screened stand-in single point with band energies, 2 runs (12 atoms, 3×3×3 k-mesh): 3.0 min (bands at 1 k-point) and 3.1 min (bands at 3 k-points) on 16 vCPUs (Intel Xeon).", "Our DFT code, r²SCAN single point, 2 runs (12 atoms): 14 s (3×3×3 k-mesh) and 36 s (96 k-points) on 4 vCPUs (AMD EPYC).", "Our DFT code, r²SCAN single point with band energies, 2 runs (12 atoms, 3×3×3 k-mesh): 14 s (bands at 52 k-points) and 16 s (bands at 80 k-points) on 16 vCPUs (AMD EPYC).", "Our DFT code, r²SCAN single point with band energies (12 atoms, 3×3×3 k-mesh, bands at 26 k-points): 26 s on 4 vCPUs (AMD EPYC).", "Our DFT code, HSE06 single point with band energies, 2 runs (12 atoms, 3×3×3 k-mesh): 2.3 min (bands at 1 k-point) and 3.0 min (bands at 3 k-points) on 16 vCPUs (Intel Xeon).", "Our DFT code, r²SCAN single point with band energies (12 atoms, 60 k-points, bands at 4 k-points): 8 s on 4 vCPUs (AMD EPYC).", "Our DFT code, r²SCAN DFPT Γ-point phonons, permittivity and Born charges with their ground state (12 atoms, 36 k-points, further k-points of its own for the field's response): 2.3 min on 16 vCPUs (Intel Xeon).", "pydefect, finite-size charge corrections, 15 runs: 1 to 3 s each on 4 vCPUs (AMD EPYC), summing to 24 s.", "Its runs, timed or not, include those on the perfect crystal, and the semilocal search for the defect's structures."]}}